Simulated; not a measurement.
{"formula": "Sc5Zn4Al", "space_group": "P4/mmm", "property": "Bader charges", "method": {"name": "r²SCAN, with Bader's analysis of the density", "program": "our DFT code", "known_error": "In our tests on over 100 crystals, our DFT code's and VASP's mean charges of an element differed by 0.01 e in the median, and by about 0.3 e at most, in perchlorates, where our DFT code's match a calculation with all the electrons."}, "notes": ["Sites are numbered by element in the order of the structure's list, and are given only where an element's atoms differ by 0.05 e or more.", "A Bader charge is not an oxidation state: in a salt it's usually smaller, and in an alloy it also counts how the atoms share the space.", "Our own script averages the atoms' charges, and gives any maximum of the density on a bond between two like atoms of a non-metal or metalloid to those atoms.", "Electrons between the atoms, as in an electride, count as an atom's unless the density has a maximum there."], "structure": {"cell": {"a": 3.333, "c": 16.769}, "sites": [["Sc", "1a", 0, 0, 0], ["Sc", "2g", 0, 0, 0.1985], ["Sc", "2g", 0, 0, 0.3954], ["Zn", "2h", 0.5, 0.5, 0.0997], ["Zn", "2h", 0.5, 0.5, 0.2973], ["Al", "1d", 0.5, 0.5, 0.5]], "relaxed_in": "r²SCAN", "starting_structure": "a calculated one from the Alexandria database"}, "values": {"mean_charges_e": {"Sc": 1.42, "Zn": -1.43, "Al": -1.37}, "charges_of_unlike_sites_e": {"Sc1": 1.45, "Sc2": 1.44, "Sc3": 1.37, "Zn1": -1.46, "Zn2": -1.4}, "mean_basin_volumes_Å3": {"Sc": 12.4, "Zn": 24.5, "Al": 26.6}}, "ground_state": {"method": "r²SCAN", "program": "our DFT code", "energy_above_hull_meV_per_atom": 0, "magnetic_order": "none"}, "run_times": {"this_property": ["Our DFT code, r²SCAN single point with Bader charges (10 atoms, 484 k-points): 24 s on 4 vCPUs (AMD EPYC)."]}}